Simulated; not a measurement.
{"formula": "Ba2Sr(BO3)2", "space_group": "R-3m", "property": "effective masses", "method": {"name": "r²SCAN without spin–orbit coupling or phonons, as the bare bands' conductivity masses, averaged over each edge's carriers at 300 K", "program": "The DFT code and BoltzTraP2 26.3.1", "known_error": "In our tests against HSE06 with spin–orbit coupling, r²SCAN's mean masses were 8% off for the electrons of 12 semiconductors and 13% off for the holes of nine, which were mostly too light."}, "notes": ["A carrier's mass is the harmonic mean over directions.", "The distance to the next band is the least at one k-point, among the states within 0.1 eV of the edge.", "The remaining notes are on the crystal's structure and ground state.", "The gap in r²SCAN is typically 20 to 30% too narrow, by our tests."], "caution": "The crystal's structure or ground state is in some doubt; see the notes after the results.", "values": {"electron_mass_mₑ": 0.58, "electron_masses_by_direction_mₑ": {"in the ab plane": 0.72, "along c": 0.42}, "electron_density_of_states_mass_mₑ": 0.58, "effective_density_of_conduction_states_at_300_K_per_cm3": 1.1e+19, "conduction_bottom_at": "Γ", "distance_to_the_next_conduction_band_eV": 0.99, "hole_mass_mₑ": 1.9, "hole_masses_by_direction_mₑ": {"in the ab plane": 1.3, "along c": 17}, "hole_density_of_states_mass_mₑ": 2.6, "effective_density_of_valence_states_at_300_K_per_cm3": 1.1e+20, "valence_top_at": "Γ", "distance_to_the_next_valence_band_eV": 0.13}, "structure": {"cell": {"a": 5.517, "c": 18.761}, "sites": [["Ba", "6c", 0, 0, 0.2111], ["Sr", "3a", 0, 0, 0], ["B", "6c", 0, 0, 0.4231], ["O", "18h", 0.1449, 0.8551, 0.5771]], "relaxed_in": "r²SCAN", "starting_structure": "a calculated one from the Open Quantum Materials Database"}, "ground_state": {"method": "r²SCAN", "program": "dft", "energy_above_hull_meV_per_atom": 7, "magnetic_order": "none"}, "notes_on_the_results": {"notes": ["The remaining notes are on the crystal's structure and ground state.", "The crystal lies 7 meV per atom above another structure of this formula, one from OQMD in space group C2/m."]}, "run_times": {"this_property": ["r²SCAN single point with band energies, 4 runs (11 atoms, 4×4×4 k-mesh): from 7 s (bands at 19 k-points) to 23 s (bands at 101 k-points) on 4 vCPUs (AMD EPYC), summing to 52 s.", "r²SCAN single point with band energies, 2 runs (11 atoms, 4×4×4 k-mesh, bands at 320 k-points): 8 to 11 s each on 16 vCPUs (AMD EPYC).", "BoltzTraP2, band interpolation and Boltzmann transport (11 atoms, 3 bands, 224 irreducible k-points): 18 s on 4 vCPUs (AMD EPYC).", "Together these used 9.7 vCPU-minutes."]}}